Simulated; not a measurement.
{"formula": "InAlP2", "space_group": "I-42d", "property": "point defect", "of": {"defect": "In on Al's site"}, "method": {"name": "HSE06 supercell at one k-point, with the atoms held where r²SCAN left them after a search in PBEsol, and corrected for its size", "program": "VASP 6.6.1, with our DFT code for the band gap and the permittivities, and pydefect 0.10.1 for the correction", "known_error": "This sort of defect wasn't checked systematically, but donors' levels deeper than 0.1 eV were 0.3 eV from measured ones on average, and anion vacancies' 0.5 eV."}, "notes": ["Charges from +2 to −2 were calculated, in a supercell of 48 atoms whose images lie 10.6 Å apart. There, at one mean-value k-point, away from Γ, VASP relaxed twelve defect structures with PBEsol, and then, with r²SCAN, the best at each charge that the defect held. A relaxation stops, often at its first step in the second functional, once it is predicted to gain under 4 meV more in the first or 8 meV in the second, and that gain is counted. One that runs out of steps may have up to 50 meV left. The size correction (after Kumagai and Oba) uses a static permittivity of 10.9 to 11.1 by axis.", "VASP then ran HSE06 on one of the defect's structures and on the perfect cell, with the atoms held. Those are the states that were stable in r²SCAN or might become so, and the hybrid hasn't tested any other charge. The valence-band top is the perfect cell's highest level, moved by r²SCAN's step from its k-point to the true top, and the gap of 2.4 eV is HSE06's by our DFT code.", "An electron that might trap itself beside it wasn't sought. Only the nearest neighbours are listed, so longer bonds may be left out.", "The remaining notes are on the crystal's structure and ground state.", "The gap in r²SCAN is typically 20 to 30% too narrow, by our tests."], "structure": {"cell": {"a": 5.691, "c": 11.327}, "sites": [["In", "4a", 0, 0, 0], ["Al", "4b", 0, 0, 0.5], ["P", "8d", 0.2773, 0.25, 0.125]], "relaxed_in": "r²SCAN", "starting_structure": "a calculated one from the Alexandria database"}, "values": {"host_band_gap_eV": 2.36, "stable_charges": [0], "transition_levels": []}, "ground_state": {"method": "r²SCAN", "program": "our DFT code", "energy_above_hull_meV_per_atom": 0, "magnetic_order": "none"}, "notes_on_the_results": {"notes": ["The defect is neutral at every Fermi level, with no level found in the gap. No positive state was found to be stable in the gap. No negative state was found to be stable in the gap.", "Counting from the valence-band top, the study from r²SCAN's energies, in the same gap, has no level in the gap.", "At a charge of 0, it has 4 P at 2.52 Å, where Al had 4 P at 2.37 Å."]}, "run_times": {"this_property": ["Our DFT code, r²SCAN single point (8 atoms, 75 k-points): 5 s on 4 vCPUs (AMD EPYC).", "Our DFT code, HSE06 single point with band energies (8 atoms, 75 k-points, bands at 3 k-points): 38 s on 16 vCPUs (AMD EPYC).", "Our DFT code, r²SCAN single point with band energies (8 atoms, 5×5×5 k-mesh, bands at 4 k-points): 6 s on 4 vCPUs (AMD EPYC).", "Our DFT code, r²SCAN DFPT Γ-point phonons, permittivity and Born charges with their ground state (8 atoms, 75 k-points, 7×7×7 k-mesh for the density and further k-points of its own for the field's response): 26 s on 16 vCPUs (AMD EPYC).", "pydefect, finite-size charge corrections, 12 runs: 2 to 3 s each on 4 vCPUs (AMD EPYC), summing to 25 s.", "Its runs, timed or not, include those on the perfect crystal, and the semilocal search for the defect's structures."]}}